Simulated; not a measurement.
{"formula": "Rb3LaNp2O9", "space_group": "P-3m1", "property": "magnetic ground state among collinear orders", "method": {"name": "r²SCAN", "program": "dft", "known_error": "On compounds of Ce, Yb and the actinides in our tests, it told rightly whether a magnet has a net moment or is an antiferromagnet in 29 of 41, and gave moments to 30 of 43 that have no magnetic order."}, "notes": ["The moments are spins alone, and a site's is that within a sphere whose radius is about 0.4 of its atom's shortest bond.", "A label such as O2 counts that element's sites, in the structure's order.", "The values with spin–orbit coupling rest on a further run, with no atom moved and the spins started along c. All the others leave it out. A small change in an actinide's spin doesn't show that the coupling matters little.", "A partly filled 5f shell has several states in r²SCAN, and a calculation can end in one that is up to 0.1 eV per atom above the lowest, with another gap and another ranking of the magnetic orders.", "The moments on neptunium are the spins alone, without the orbital moment, which opposes the spin and is usually as large or larger. The real moments on neptunium, and their order, may be quite different, or they may vanish.", "r²SCAN puts the filled 5f levels of neptunium too high and the empty ones too low, so the real gap may be much wider than r²SCAN's, as it was by 1.5 to 2 eV in our tests of three dioxides.", "With spin–orbit coupling a gap in r²SCAN is usually too narrow, so it needn't be nearer the real one than the gap without."], "caution": "Some of these results are doubtful; see the notes after them.", "structure": {"cell": {"a": 6.183, "c": 7.593}, "sites": [["Rb", "1a", 0, 0, 0], ["Rb", "2d", "1/3", "2/3", 0.3355], ["La", "1b", 0, 0, 0.5], ["Np", "2d", "1/3", "2/3", 0.841], ["O", "3e", 0.5, 0, 0], ["O", "6i", 0.1804, 0.8196, 0.6875]], "relaxed_in": "r²SCAN", "starting_structure": "a calculated one from the Alexandria database"}, "values": {"magnetic_order": "antiferromagnetic", "kind_of_order_is_decided_in_this_method": true, "net_moment_μB_per_formula_unit": 0.0, "site_moments_μB": {"Np": [1.04, -1.04], "O2": [0.05, -0.05]}, "with_spin_orbit": {"sizes_of_spin_moments_μB": {"Np": 0.97}}, "without_it_on_the_same_k_points": {"sizes_of_spin_moments_μB": {"Np": 1.04}}, "list_of_orders": [{"order": "the ground state's order (spins opposed in all of the Np–Np pairs at 4.31 Å and all at 6.29 Å)", "energy_meV_per_magnetic_atom": -17.8}, {"order": "spins opposed in all of the Np–Np pairs at 4.31 Å and none at 6.29 Å", "energy_meV_per_magnetic_atom": -17.0}, {"order": "spins opposed in 2/3 of the Np–Np pairs at 4.31 Å and 1/3 at 6.29 Å", "energy_meV_per_magnetic_atom": -12.1}, {"order": "spins opposed in 2/3 of the Np–Np pairs at 4.31 Å and 2/3 at 6.29 Å", "energy_meV_per_magnetic_atom": -11.2}, {"order": "parallel spins", "energy_meV_per_magnetic_atom": 0}]}, "ground_state": {"method": "r²SCAN", "program": "dft", "energy_above_hull_meV_per_atom": 22}, "notes_on_the_results": {"notes": ["By their coarse meshes of k-points, the list's energies can be several meV off.", "Spins are opposed in all of the Np–Np pairs at 4.31 Å and in none at 6.18 Å. The spins form alternating (001) layers, 2.4 to 5.2 Å apart. The pairs that O bridges at over 140° are Np–O–Np at 4.31 Å (180°), all opposed.", "This is the lowest state found from nine collinear starts. The list's distances and energies, per Np, are from rougher runs with fewer k-points, on the structure relaxed from parallel spins. With the full k-points, and relaxed only where that promised a gain, this state lies 17.9 meV per Np below parallel spins. Relaxing this order promised next to no gain, so its structure is the one to which the parallel start relaxed. The list leaves out further states, from −6.3 up."]}}